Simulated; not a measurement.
{"formula": "TaCr2B4", "space_group": "Immm", "property": "magnetic moments under pressure", "method": {"name": "r²SCAN, from cells of slightly less and more volume with the shape and atoms relaxed, at 0 K", "program": "dft", "known_error": "In our tests of r²SCAN on three strongly magnetic metals, the net moment's fall with pressure was within 12% of the measured one in two of them, but three times too small in YFe₂, and in 29 crystals whose d ln m/d ln V was 1 or more, another meta-GGA found no magnetic order in half, and typically differed by a factor of two in the rest."}, "notes": ["The values leave out spin–orbit coupling.", "The remaining notes are on the crystal's structure and ground state.", "r²SCAN puts the magnetic metals Cr, Fe and Co too low in energy beside many of their compounds, so one that has been made can seem unstable, most of all where that element is among its competing phases.", "r²SCAN can give a metal moments that are too large, or that the real one lacks, and can choose the wrong order."], "caution": "The crystal's structure or ground state is in some doubt; see the notes after the results.", "values": {"log_moment_slope_with_log_volume": 3.55, "hydrostatic_bulk_modulus_GPa": 238}, "structure": {"cell": {"a": 3.016, "b": 3.159, "c": 13.144}, "sites": [["Ta", "2a", 0, 0, 0], ["Cr", "4j", 0.5, 0, 0.187], ["B", "4i", 0, 0, 0.4295], ["B", "4j", 0.5, 0, 0.3572]], "relaxed_in": "r²SCAN", "starting_structure": "a calculated one from the Alexandria database"}, "ground_state": {"method": "r²SCAN", "program": "dft", "energy_above_hull_meV_per_atom": 12, "magnetic_order": "antiferromagnetic"}, "notes_on_the_results": {"notes": ["With 2% less and more volume (steps of 0.02 in ln V), and the shape and atoms relaxed, in the same magnetic order, the pressure changes by +5.01 and −4.53 GPa, which is a bulk modulus of 238 GPa. Each 1% of volume changes a by 0.26%, b by 0.39% and c by 0.35%.", "The integral of the spin density's size, which is 0.59 μB per atom, changes by −7.08% when squeezed and by +7.13% when stretched, so d ln m/d ln V is 3.55.", "The remaining notes are on the crystal's structure and ground state.", "In its magnetic order, a distortion strains the crystal by up to 0.3%, which is averaged out in the structure that is given."]}, "run_times": {"this_property": ["r²SCAN relaxation in a fixed cell, 7 runs (14 atoms, 756 k-points, spin-polarised): from 38 s (4 steps) to 43 s (3 steps) on 16 vCPUs (AMD EPYC), summing to 4.7 min."]}}